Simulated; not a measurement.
{"formula": "Cs3Y2I9", "space_group": "P6_3/mmc", "property": "large polarons", "method": {"name": "r²SCAN+rVV10, by Fröhlich's model and Feynman's solution of it, from the band masses, the Born charges and the vibrations at Γ, with the response to a field in r²SCAN", "program": "dft", "known_error": "In our tests on six simple semiconductors and halides, the electrons' coupling lay within 20% of the value that follows from measurements in five (listed by Devreese, arXiv:cond-mat/0004497) and was half of it in CuCl (whose measured phonon we took from memory), and holes, edges of d or f bands and compounds of Pb, Bi or Po weren't tested."}, "notes": ["Spin–orbit coupling is left out. Where an edge is made of the levels of I, other than s levels, it can change that carrier's mass severalfold, and the other values change with the mass.", "Masses are in electron masses, at the polar phonons' energy from each band edge, and α is the Fröhlich coupling. The model leaves out short-range forces, which can trap a carrier whatever its α.", "The remaining notes are on the crystal's structure and ground state.", "The gap of a halide in r²SCAN+rVV10 is typically 25 to 35% too narrow, by our tests.", "With spin–orbit coupling a gap in r²SCAN+rVV10 is usually too narrow, so it needn't be nearer the real one than the gap without."], "caution": "Some of these results are doubtful; see the notes after them.", "structure": {"cell": {"a": 8.358, "c": 21.084}, "sites": [["Cs", "2b", 0, 0, 0.25], ["Cs", "4f", "1/3", "2/3", 0.0711], ["Y", "4f", "1/3", "2/3", 0.6549], ["I", "6h", 0.5006, 0.0012, 0.25], ["I", "12k", 0.1614, 0.3228, 0.5831]], "relaxed_in": "r²SCAN+rVV10", "starting_structure": "a measured one from the Crystallography Open Database"}, "values": {"electron_frohlich_coupling": null, "electron_polaron_binding_meV": null, "electron_polaron_mass_m_e": null, "hole_frohlich_coupling": null, "hole_polaron_binding_meV": null, "hole_polaron_mass_m_e": null, "mean_longitudinal_polar_phonon_meV": null}, "ground_state": {"method": "r²SCAN+rVV10", "program": "dft", "energy_above_hull_meV_per_atom": 1, "magnetic_order": "none"}, "notes_on_the_results": {"notes": ["A polar vibration is so soft that the coupling depends on small errors in the forces. The lowest polar one lies at 29 cm⁻¹, and its kinetic energy is 53% Cs and 45% I. Adding (2.5 meV)² to the square of each vibration's energy changes the coupling by more than our limit of 8%.", "ε∞ is 3.58 and ε₀ is 7.77, and 1/ε∞ − 1/ε₀, as a mean over directions, is 0.150. The longitudinal polar modes that screen most lie between 6 and 25 meV. One mean stands for them only roughly. Of all this, only ε∞ counts as a value.", "Electrons, at Γ: the conductivity mass is 0.79, and α uses ⟨√m⟩² = 0.79. Summed over the polar modes, α is 5.13, and with a mean phonon of 10 meV the length √(ħ/2mω) is 21.6 Å. The polaron is bound by 56.9 meV, and its mass is 3.3. None of these numbers for the electrons counts as a value, since they rest on that soft vibration.", "Holes, at Γ: the conductivity mass is 0.47, and α uses ⟨√m⟩² = 1.2. Summed over the polar modes, α is 6.35, and with a mean phonon of 10 meV the length √(ħ/2mω) is 17.4 Å. The polaron is bound by 74.3 meV, and its mass is 2.0. With the band's anisotropy, the coupling is taken to add to the polaron's mass as α = 5.19 would in a round band. The polaron's binding and mass are unsure, since so strongly coupled a carrier may well trap itself and hop, which a large polaron's model doesn't describe. None of these numbers for the holes counts as a value, since they rest on that soft vibration, and since in some directions their band turns back short of the energy at which its mass is fitted, which can make the conductivity mass several times too light.", "The lowest vibration at Γ, at 4i cm⁻¹, is too near zero to tell whether the crystal would distort.", "The remaining notes are on the crystal's structure and ground state.", "The ground state's band edges weren't searched for again with spin–orbit coupling, so its gap with that may be too wide."]}, "run_times": {"this_property": ["r²SCAN+rVV10 finite-difference Γ-point phonons with their ground state (28 atoms, 32 k-points): 7.5 min on 16 vCPUs (Intel Xeon).", "r²SCAN DFPT permittivity and Born charges with their ground state (28 atoms, 32 k-points, further k-points of its own for the field's response): 87 s on 16 vCPUs (AMD EPYC).", "r²SCAN+rVV10 single point with band energies (28 atoms, 18 k-points, bands at 42 k-points): 43 s on 16 vCPUs (Intel Xeon).", "Together these used 2.6 vCPU-hours."]}}